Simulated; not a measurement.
{"series": "The resistance that guests add to the Σ5 (310)[001] symmetric tilt boundary of CoSi2 (fluorite)", "what_changes": "the guest", "about": "These values are gathered from the members' own records, and the series may have further members that aren't given here. A pair of members is compared in the methods that have both. The methods disagree on it if two put it in opposite orders, each by more than any stated margin, and it's otherwise too close to tell if one is within that margin. Signs are counted likewise. A percentage is null where the mean size is within the margin. Agreement between methods doesn't show that they're right.", "quantities": [{"quantity": "the added specific resistance at 1.12 guests per nm², in fΩ m²", "methods_and_checks": [{"for": ["Al in place of Co", "Al in place of Si", "B as an interstitial", "B in place of Si", "C as an interstitial", "C in place of Si", "Cl in place of Co", "Cl in place of Si", "Co in place of Si", "Cu in place of Co", "Cu in place of Si", "F as an interstitial", "H as an interstitial", "Mo in place of Co", "Mo in place of Si", "Ni in place of Co", "Ni in place of Si", "O as an interstitial", "P in place of Co", "P in place of Si", "Ru in place of Co", "Ru in place of Si", "S in place of Co", "S in place of Si", "Si in place of Co", "Ta in place of Si", "Ti in place of Co", "Ti in place of Si", "W in place of Co", "W in place of Si"], "about": "Landauer transmission from plane-wave DFT, in r²SCAN, PBEsol and LAK (the meta-GGA of Lebeda, Aschebrock and Kümmel), across one flat, ordered boundary that r²SCAN relaxed from potentials' proposals. The resistance leaves out the perfect crystals' ballistic one. We found no usable measurement of what a known amount of an impurity adds to a boundary's resistance. On elemental metals' clean boundaries this method missed its lab check, as in earlier studies, since real polycrystals resisted up to several times as much. The guests are an ordered array, relaxed from the lowest site that a dilute search found."}, {"for": ["Mn in place of Co", "Mn in place of Si"], "about": "The resistance leaves out the perfect crystals' ballistic one. We found no usable measurement of what a known amount of an impurity adds to a boundary's resistance. On elemental metals' clean boundaries this method missed its lab check, as in earlier studies, since real polycrystals resisted up to several times as much. The guests are an ordered array, relaxed from the lowest site that a dilute search found."}], "members": [{"member": "Al in place of Co", "note": "The clean boundary has 2.35 fΩ m² in r²SCAN. Few or none of the search's random starts led straight to this form, so a lower one may well exist. In r²SCAN and PBEsol and LAK this cell or the clean one lacks the second, refined self-consistent run, so their difference is less sure.", "r²SCAN": 0.15, "PBEsol": 0.15, "LAK": 0.16}, {"member": "Al in place of Si", "note": "The clean boundary has 2.35 fΩ m² in r²SCAN. Few or none of the search's random starts led straight to this form, so a lower one may well exist. In r²SCAN and PBEsol and LAK this cell or the clean one lacks the second, refined self-consistent run, so their difference is less sure.", "r²SCAN": 0.0, "PBEsol": 0.0, "LAK": -0.01}, {"member": "B as an interstitial", "note": "The clean boundary has 2.35 fΩ m² in r²SCAN. Few or none of the search's random starts led straight to this form, so a lower one may well exist. In r²SCAN and PBEsol and LAK this cell or the clean one lacks the second, refined self-consistent run, so their difference is less sure.", "r²SCAN": 0.44, "PBEsol": 0.38, "LAK": 0.51}, {"member": "B in place of Si", "note": "The clean boundary has 2.35 fΩ m² in r²SCAN. Few or none of the search's random starts led straight to this form, so a lower one may well exist. In r²SCAN and PBEsol and LAK this cell or the clean one lacks the second, refined self-consistent run, so their difference is less sure.", "r²SCAN": 0.36, "PBEsol": 0.31, "LAK": 0.41}, {"member": "C as an interstitial", "note": "The clean boundary has 2.35 fΩ m² in r²SCAN. Few or none of the search's random starts led straight to this form, so a lower one may well exist. In r²SCAN and PBEsol and LAK this cell or the clean one lacks the second, refined self-consistent run, so their difference is less sure.", "r²SCAN": 0.94, "PBEsol": 0.83, "LAK": 1.05}, {"member": "C in place of Si", "note": "The clean boundary has 2.35 fΩ m² in r²SCAN. Few or none of the search's random starts led straight to this form, so a lower one may well exist. In r²SCAN and PBEsol and LAK this cell or the clean one lacks the second, refined self-consistent run, so their difference is less sure.", "r²SCAN": 0.45, "PBEsol": 0.39, "LAK": 0.51}, {"member": "Cl in place of Co", "note": "The clean boundary has 2.35 fΩ m² in r²SCAN. Few or none of the search's random starts led straight to this form, so a lower one may well exist. In r²SCAN and PBEsol and LAK this cell or the clean one lacks the second, refined self-consistent run, so their difference is less sure.", "r²SCAN": 0.03, "PBEsol": 0.04, "LAK": 0.02}, {"member": "Cl in place of Si", "note": "The clean boundary has 2.35 fΩ m² in r²SCAN. Few or none of the search's random starts led straight to this form, so a lower one may well exist. In r²SCAN and PBEsol and LAK this cell or the clean one lacks the second, refined self-consistent run, so their difference is less sure.", "r²SCAN": 0.42, "PBEsol": 0.37, "LAK": 0.45}, {"member": "Co in place of Si", "note": "The clean boundary has 2.35 fΩ m² in r²SCAN. Few or none of the search's random starts led straight to this form, so a lower one may well exist. In r²SCAN and PBEsol and LAK this cell or the clean one lacks the second, refined self-consistent run, so their difference is less sure.", "r²SCAN": 0.02, "PBEsol": 0.03, "LAK": 0.0}, {"member": "Cu in place of Co", "note": "The clean boundary has 2.35 fΩ m² in r²SCAN. Few or none of the search's random starts led straight to this form, so a lower one may well exist. In r²SCAN and PBEsol and LAK this cell or the clean one lacks the second, refined self-consistent run, so their difference is less sure.", "r²SCAN": 0.03, "PBEsol": 0.03, "LAK": 0.02}, {"member": "Cu in place of Si", "note": "The clean boundary has 2.35 fΩ m² in r²SCAN. Few or none of the search's random starts led straight to this form, so a lower one may well exist. In r²SCAN and PBEsol and LAK this cell or the clean one lacks the second, refined self-consistent run, so their difference is less sure.", "r²SCAN": 0.06, "PBEsol": 0.08, "LAK": 0.03}, {"member": "F as an interstitial", "note": "The clean boundary has 2.35 fΩ m² in r²SCAN. Few or none of the search's random starts led straight to this form, so a lower one may well exist. In r²SCAN and PBEsol and LAK this cell or the clean one lacks the second, refined self-consistent run, so their difference is less sure.", "r²SCAN": 0.7, "PBEsol": 0.61, "LAK": 0.78}, {"member": "H as an interstitial", "note": "The clean boundary has 2.35 fΩ m² in r²SCAN. Few or none of the search's random starts led straight to this form, so a lower one may well exist. In r²SCAN and PBEsol and LAK this cell or the clean one lacks the second, refined self-consistent run, so their difference is less sure.", "r²SCAN": 0.16, "PBEsol": 0.16, "LAK": 0.17}, {"member": "Mn in place of Co", "r²SCAN": 0.09, "PBEsol": 0.14, "LDA": 0.15}, {"member": "Mn in place of Si", "r²SCAN": 0.22, "PBEsol": 0.24, "LDA": 0.24}, {"member": "Mo in place of Co", "note": "The clean boundary has 2.35 fΩ m² in r²SCAN. Few or none of the search's random starts led straight to this form, so a lower one may well exist. The dilute search set a lower form aside, since the host changed in it or the guest left. In r²SCAN and PBEsol and LAK this cell or the clean one lacks the second, refined self-consistent run, so their difference is less sure.", "r²SCAN": 0.26, "PBEsol": 0.21, "LAK": 0.3}, {"member": "Mo in place of Si", "note": "The clean boundary has 2.35 fΩ m² in r²SCAN. Few or none of the search's random starts led straight to this form, so a lower one may well exist. In r²SCAN and PBEsol and LAK this cell or the clean one lacks the second, refined self-consistent run, so their difference is less sure.", "r²SCAN": 0.11, "PBEsol": 0.12, "LAK": 0.1}, {"member": "Ni in place of Co", "note": "The clean boundary has 2.35 fΩ m² in r²SCAN. Few or none of the search's random starts led straight to this form, so a lower one may well exist. In r²SCAN and PBEsol and LAK this cell or the clean one lacks the second, refined self-consistent run, so their difference is less sure.", "r²SCAN": 0.06, "PBEsol": 0.06, "LAK": 0.06}, {"member": "Ni in place of Si", "note": "The clean boundary has 2.35 fΩ m² in r²SCAN. Few or none of the search's random starts led straight to this form, so a lower one may well exist. In r²SCAN and PBEsol and LAK this cell or the clean one lacks the second, refined self-consistent run, so their difference is less sure.", "r²SCAN": -0.16, "PBEsol": -0.12, "LAK": -0.21}, {"member": "O as an interstitial", "note": "The clean boundary has 2.35 fΩ m² in r²SCAN. Few or none of the search's random starts led straight to this form, so a lower one may well exist. In r²SCAN and PBEsol and LAK this cell or the clean one lacks the second, refined self-consistent run, so their difference is less sure.", "r²SCAN": -0.05, "PBEsol": -0.04, "LAK": -0.05}, {"member": "P in place of Co", "note": "The clean boundary has 2.35 fΩ m² in r²SCAN. Few or none of the search's random starts led straight to this form, so a lower one may well exist. In r²SCAN and PBEsol and LAK this cell or the clean one lacks the second, refined self-consistent run, so their difference is less sure.", "r²SCAN": 0.33, "PBEsol": 0.29, "LAK": 0.35}, {"member": "P in place of Si", "note": "The clean boundary has 2.35 fΩ m² in r²SCAN. Few or none of the search's random starts led straight to this form, so a lower one may well exist. In r²SCAN and PBEsol and LAK this cell or the clean one lacks the second, refined self-consistent run, so their difference is less sure.", "r²SCAN": 0.1, "PBEsol": 0.08, "LAK": 0.12}, {"member": "Ru in place of Co", "note": "The clean boundary has 2.35 fΩ m² in r²SCAN. Few or none of the search's random starts led straight to this form, so a lower one may well exist. In r²SCAN and PBEsol and LAK this cell or the clean one lacks the second, refined self-consistent run, so their difference is less sure.", "r²SCAN": -0.01, "PBEsol": 0.03, "LAK": -0.04}, {"member": "Ru in place of Si", "note": "The clean boundary has 2.35 fΩ m² in r²SCAN. Few or none of the search's random starts led straight to this form, so a lower one may well exist. In r²SCAN and PBEsol and LAK this cell or the clean one lacks the second, refined self-consistent run, so their difference is less sure.", "r²SCAN": 0.39, "PBEsol": 0.39, "LAK": 0.39}, {"member": "S in place of Co", "note": "The clean boundary has 2.35 fΩ m² in r²SCAN. Few or none of the search's random starts led straight to this form, so a lower one may well exist. The dilute search set a lower form aside, since the host changed in it or the guest left. In r²SCAN and PBEsol and LAK this cell or the clean one lacks the second, refined self-consistent run, so their difference is less sure.", "r²SCAN": -0.14, "PBEsol": -0.12, "LAK": -0.17}, {"member": "S in place of Si", "note": "The clean boundary has 2.35 fΩ m² in r²SCAN. Few or none of the search's random starts led straight to this form, so a lower one may well exist. In r²SCAN and PBEsol and LAK this cell or the clean one lacks the second, refined self-consistent run, so their difference is less sure.", "r²SCAN": 0.25, "PBEsol": 0.23, "LAK": 0.28}, {"member": "Si in place of Co", "note": "The clean boundary has 2.35 fΩ m² in r²SCAN. Few or none of the search's random starts led straight to this form, so a lower one may well exist. In r²SCAN and PBEsol and LAK this cell or the clean one lacks the second, refined self-consistent run, so their difference is less sure.", "r²SCAN": 0.34, "PBEsol": 0.31, "LAK": 0.36}, {"member": "Ta in place of Si", "note": "The clean boundary has 2.35 fΩ m² in r²SCAN. Few or none of the search's random starts led straight to this form, so a lower one may well exist. In r²SCAN and PBEsol and LAK this cell or the clean one lacks the second, refined self-consistent run, so their difference is less sure.", "r²SCAN": 0.13, "PBEsol": 0.12, "LAK": 0.14}, {"member": "Ti in place of Co", "note": "The clean boundary has 2.35 fΩ m² in r²SCAN. Few or none of the search's random starts led straight to this form, so a lower one may well exist. The dilute search set a lower form aside, since the host changed in it or the guest left. In r²SCAN and PBEsol and LAK this cell or the clean one lacks the second, refined self-consistent run, so their difference is less sure.", "r²SCAN": 0.18, "PBEsol": 0.17, "LAK": 0.18}, {"member": "Ti in place of Si", "note": "The clean boundary has 2.35 fΩ m² in r²SCAN. Few or none of the search's random starts led straight to this form, so a lower one may well exist. In r²SCAN and PBEsol and LAK this cell or the clean one lacks the second, refined self-consistent run, so their difference is less sure.", "r²SCAN": 0.23, "PBEsol": 0.2, "LAK": 0.24}, {"member": "W in place of Co", "note": "The clean boundary has 2.35 fΩ m² in r²SCAN. Few or none of the search's random starts led straight to this form, so a lower one may well exist. The dilute search set a lower form aside, since the host changed in it or the guest left. In r²SCAN and PBEsol and LAK this cell or the clean one lacks the second, refined self-consistent run, so their difference is less sure.", "r²SCAN": 0.35, "PBEsol": 0.29, "LAK": 0.42}, {"member": "W in place of Si", "note": "The clean boundary has 2.35 fΩ m² in r²SCAN. Few or none of the search's random starts led straight to this form, so a lower one may well exist. In r²SCAN and PBEsol and LAK this cell or the clean one lacks the second, refined self-consistent run, so their difference is less sure.", "r²SCAN": 0.09, "PBEsol": 0.11, "LAK": 0.07}], "agreement": {"margin": 0.07, "PBEsol against r²SCAN": {"on_each_member's_sign": {"agree": 24, "disagree": 0, "too_close_to_tell": 8}, "on_each_pair's_order": {"agree": 375, "disagree": 0, "too_close_to_tell": 121}, "mean_difference": -0.0137, "mean_absolute_difference_as_percent_of_the_mean_size": 13.0, "mean_absolute_difference_in_changes_between_members_as_percent_of_their_mean_size": 17.0}, "LAK against r²SCAN": {"on_each_member's_sign": {"agree": 21, "disagree": 0, "too_close_to_tell": 9}, "on_each_pair's_order": {"agree": 348, "disagree": 0, "too_close_to_tell": 87}, "mean_difference": 0.014, "mean_absolute_difference_as_percent_of_the_mean_size": 12.4, "mean_absolute_difference_in_changes_between_members_as_percent_of_their_mean_size": 15.9}, "LDA against r²SCAN": {"on_each_member's_sign": {"agree": 2, "disagree": 0}, "on_each_pair's_order": {"agree": 1, "disagree": 0}, "mean_difference": 0.04, "mean_absolute_difference_as_percent_of_the_mean_size": 25.8, "mean_absolute_difference_in_changes_between_members_as_percent_of_their_mean_size": 30.8}}}]}